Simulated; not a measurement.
{"formula": "Zr2PI2", "space_group": "P-3m1", "property": "optical response and colour of a metal", "method": {"name": "r²SCAN+rVV10", "program": "dft", "known_error": "In our tests on 21 metals, its reflectance near 633 nm missed the measured one by 4 percentage points in the median, but by 19 to 28 in copper, TiN and AuAl₂, and in an earlier test by 38 in VN."}, "notes": ["The spectrum is that of independent particles, without local fields or spin–orbit coupling. The free electrons' damping isn't calculated, but taken as 0.1 eV. The transitions between bands are smeared by 0.1 eV, and their lifetimes, which would smooth peaks and dips, are left out.", "A reflectance is a flat surface's at normal incidence, and the colour is that of its mirror reflection in daylight. They and ε are means over polarisations. The film is free-standing and has that mean ε, and the sunlight is AM1.5G. The sphere is far smaller than the wavelength, and a value for a range is a mean over photon energy. The dip is the lowest clear local minimum from 390 to 750 nm, and its place is only rough.", "Local fields would change ε most for light polarised perpendicular to its layers.", "The lowest plasmon is taken as the first energy at which ε₁ rises through zero with an ε₂ under 2, or under 5 if that zero is sharp. The strongest peak of energy loss can lie far higher. Over 8 eV ε₁ often grazes zero, so the plasmon can be many eV wide, and another zero could have counted. Its energy hasn't been tested against measurement."], "structure": {"cell": {"a": 3.917, "c": 10.016}, "sites": [["Zr", "2d", "1/3", "2/3", 0.123], ["P", "1a", 0, 0, 0], ["I", "2d", "1/3", "2/3", 0.674]], "relaxed_in": "r²SCAN+rVV10", "starting_structure": "a calculated one from the Open Quantum Materials Database"}, "values": {"unscreened_plasma_energy_of_free_electrons_eV": 3.48, "least_unscreened_plasma_energy_over_polarisations_eV": 0.54, "polarisation_of_plasmon_and_onset": "across c", "lowest_plasmon_eV": 18.34, "interband_onset_eV": null, "reflectance_percent": {"450 nm": 32, "550 nm": 21, "633 nm": 27, "650 nm": 29}, "permittivity_at_633_nm": {"ε1": 5.4, "ε2": 4.1}, "dip_in_reflectance": {"wavelength_nm": 540, "reflectance_percent": 21}, "interband_ε2": {"0.5 eV": 5.1, "0.75 eV": 8.0, "1 eV": 6.7, "1.25 eV": 5.2, "1.5 eV": 4.7, "2 eV": 4.2, "3 eV": 4.5, "5 eV": 7.2}, "colour_CIELAB": {"L*": 57, "a*": 10, "b*": -8, "C*": 12}, "sunlight_absorbed_by_an_opaque_piece_percent": 61, "daylight_through_a_10_nm_film_percent": 60, "width_of_hyperbolic_range_eV": 0.64, "absorption_of_a_small_sphere_in_water_um2_per_um3": {"400 to 700 nm": 15, "700 to 1350 nm": 13}, "mean_interband_ε2_from_800_to_2500_nm": 6.3}, "ground_state": {"method": "r²SCAN+rVV10", "program": "dft", "energy_above_hull_meV_per_atom": 0, "magnetic_order": "none"}, "notes_on_the_results": {"notes": ["The free electrons' plasma energy is 3.48 eV (4.2 across c and 0.5 along c). The plasmon is given for light polarised across c, where the crystal conducts best. That polarisation's ε₁ first rises through zero at 1.90 eV, but with an ε₂ of 3.8 that is too damped to count as a plasmon. With such a loss a zero counts only if its width is under a fifth of its energy, and this one's width is 0.56 eV. The lowest zero that is sharp, or has little loss, is the plasmon at 18.34 eV.", "Up to 8 eV, the mean ε₂ of the transitions between bands has local peaks of 7.9 at 0.8 eV, 9.6 at 2.7 eV, 9.1 at 5.4 eV and 7.2 at 7.5 eV. For light polarised across c, the ε₂ of the transitions between bands is already over 1 at 0.3 eV, the lowest energy that is looked at, so no onset is given. A clear window, in which it stays under 1 just above the plasmon, is looked for only where the plasmon lies under 5 eV.", "At 633 nm, by axis, ε is 0.84 + 3.6i across c and 14 + 5.1i along c. Depending on the polarisation, it reflects 22% across c and 36% along c, a contrast of 14 points.", "Between 0.5 and 5 eV, a small sphere of it in water absorbs with its most prominent peak at 1.84 eV, where its cross-section for each volume is 22 μm² per μm³ and ε is −0.73 + 4.4i for the polarisation that absorbs most. By 5 eV that cross-section has risen further, to 41. The sphere's plasmon needs ε₁ near −3.5 and a small ε₂.", "From 0.3 eV, the lowest energy that is looked at, to 0.94 eV the crystal is hyperbolic: ε₁ is negative for one polarisation and positive for another, and in both larger in size than ε₂. The loss matters least at 0.41 eV, where ε is −89 + 31i across c and 9.9 + 0.81i along c. Its upper end is set by the negative ε₁, and just beyond it ε is −12 + 12i across c."]}, "run_times": {"this_property": ["r²SCAN+rVV10 single point with independent-particle optics (5 atoms, 605 k-points, 80 bands, k·p interpolation between the k-points): 26 s on 4 vCPUs (AMD EPYC)."]}}